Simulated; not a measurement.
{"formula": "CaSnS3", "space_group": "R-3", "property": "spin–orbit splittings at the band edges", "method": {"name": "r²SCAN with spin–orbit coupling", "program": "dft", "known_error": "In our tests on 11 semiconductors with no atom heavier than tellurium, r²SCAN's split-off energies were typically 5% under the measured ones (in Carrier and Wei, arXiv:cond-mat/0403409), while its gaps are usually too narrow, and its spin splittings have had only one test against measurement (Sakano et al., arXiv:1205.3005)."}, "notes": ["The bands, and so the gap, were made self-consistent with spin–orbit coupling, with no atom moved.", "The crystal has an inversion, which with time reversal keeps every level twofold, so no band's spins are split.", "Coordinates of k are in the reciprocal axes of the conventional cell.", "The remaining notes are on the crystal's structure and ground state.", "The gap in r²SCAN is typically 20 to 30% too narrow, by our tests."], "values": {"r²SCAN_gap_without_the_coupling_eV": 2.18, "r²SCAN_gap_with_the_coupling_eV": 2.18, "valence_top_at": "near k = (0.22, −0.12, 0.93)", "conduction_bottom_at": "zone-boundary point k = (0, 0, 1.5)", "valence_spin_splitting_meV": 0, "valence_spin_splitting_coefficient_α_eV_Å": 0, "conduction_spin_splitting_meV": 0, "conduction_spin_splitting_coefficient_α_eV_Å": 0}, "measured": ["Measured on CaSnS3 (orthorhombic, Pnma): band gap 1.72 eV (film)."], "structure": {"cell": {"a": 6.68, "c": 18.642}, "sites": [["Ca", "6c", 0, 0, 0.1431], ["Sn", "6c", 0, 0, 0.3421], ["S", "18f", 0.0166, 0.3812, 0.9214]], "relaxed_in": "r²SCAN", "starting_structure": "a calculated one from the Open Quantum Materials Database"}, "ground_state": {"method": "r²SCAN", "program": "dft", "energy_above_hull_meV_per_atom": 66, "magnetic_order": "none"}, "notes_on_the_results": {"notes": ["Without the coupling, neither edge is a threefold level that lies clear of the other bands, so no split-off energy is given."]}, "run_times": {"this_property": ["r²SCAN+SOC single point with band energies (10 atoms, 50 k-points, with a search for the band edges over many further k-points): 11 s on 16 vCPUs (AMD EPYC)."]}}